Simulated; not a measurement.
{"formula": "EuTe", "space_group": "Fm-3m", "property": "the elastic constants, and the bulk, shear and Young's moduli", "method": {"name": "small strains, starting from the crystal as relaxed in vdW-DF-cx", "program": "VASP 6.6.1", "run_in": "vdW-DF-cx", "as_run": ["VASP strained the relaxed crystal, in vdW-DF-cx."], "in_general": "The cell is strained slightly along each independent direction, its atoms are relaxed, and the elastic constants are read from the stresses, in the ground state's own method and magnetic order. The moduli are Hill's means for a dense polycrystal at 0 K. They say how a perfect crystal gives at first, and nothing of when it yields or breaks. Our DFT code, VASP or ABINIT gives the forces and stresses, and our own scripts fit the constants to them. Outside our DFT code they also relax the atoms, and they correct VASP's stress for its cutoff.", "caveats": ["The ground state's runs didn't search the filling of the open d or f shell, so a state of lower energy, perhaps with a gap, may have been missed."]}, "notes": ["VASP strained the relaxed crystal, in vdW-DF-cx."], "caution": "Some of these results are doubtful; see the notes after them.", "values": {"bulk_modulus_in_GPa": 39, "shear_modulus_in_GPa": 26, "Young's_modulus_in_GPa": 64}, "structure": {"cell": {"a": 6.415}, "sites": [["Eu", "4a", 0, 0, 0], ["Te", "4b", 0.5, 0.5, 0.5]], "relaxed_in": "vdW-DF-cx", "starting_structure": "a measured one from the Crystallography Open Database"}, "notes_on_the_results": {"notes": ["Elastic constants in GPa (atoms relaxed under strains of about 2%): C₁₁ = 110, C₁₂ = 2.7, C₄₄ = 15.5.", "A polycrystal, by Hill's mean: bulk modulus 38.6 GPa, shear modulus 26.3 GPa, Young's modulus 64.2 GPa, Poisson's ratio 0.22. The crystal is so anisotropic that the mean is only a rough guide, since Reuss's and Voigt's bounds put the shear modulus between 21.7 and 30.8 GPa."]}, "run_times": {"this_calculation": ["The learned potential PET-OMat, finite-difference Hessian to precondition DFT's relaxation, 3 runs (2 atoms): 1 s each on 4 vCPUs (AMD EPYC), summing to 3 s.", "VASP, vdW-DF-cx relaxation in a fixed cell for the elastic constants, 3 runs (2 atoms, 18×18×18 k-mesh, spin-polarised, 1 step): 2.1 to 7.0 min each on 16 vCPUs (AMD EPYC), summing to 15 min.", "Together these used 4.1 vCPU-hours."]}}